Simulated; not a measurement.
{"material": "TiN(001) on BN(110) (zinc blende structure)", "family": "metal films on covalent crystals", "design": {"metal": "TiN(001)", "substrate": "cBN(110)"}, "interface": "TiN(001) on BN(110) (zinc blende structure)", "metal_structure": "rock salt", "model": "A clean film on a clean face, at 0 K. It is strained to a common cell with at least six of its atoms to a layer, and never to a smaller one or a multiple of that, even where the two lattices match, so it usually meets the face at many different sites. The work of adhesion is the work to part them, or twice the metal's surface energy if that is less. The contact angle follows from it by the Young–Dupré equation.", "method": "r²SCAN+rVV10 with PAW at 450 eV, in the DFT code. The learned potential PET-MAD searched for the face's reconstruction and the film's placing, and DFT relaxed the lowest that it found, with the ceramic's lower half held and the film's outer layers rigid. There is no dipole correction. Each material's crystal and surface energy, and an insulator's band edges, were calculated once beforehand, and aren't among this design's timed runs.", "check_against_measurements": {"summary": "This method failed its check. The work of adhesion was compared with published wetting, mostly read at second hand. Nearly all is of liquid drops, whose works were divided by 0.78, the median ratio of the liquids' measured tensions to the calculated surface energies. On 27 pairs, changes were 0.65 J/m² off, where 0.45 was allowed and predicting none gives 0.61, and the values were 0.7 J/m² too high on average, perhaps because the measured faces were oxidised. Changes of metal on one crystal were 0.44 off, against 0.70, and changes of crystal 0.92, against 0.36. The angle was not scored, and the height and the barrier are unchecked. Only six of the listed crystals were compared, and no film of Sb, Bi or a compound.", "properties": {}}, "warnings": ["The film is perfectly ordered, and none of its elements is let gather at a face. Its contact angle is only formal."], "work_of_adhesion_J_per_m2": 0.76, "work_to_part_J_per_m2": 0.76, "work_to_part_before_sides_relax_J_per_m2": 1.03, "work_to_part_by_PET_MAD_J_per_m2": 0.46, "given_back_as_sides_relax_J_per_m2": {"film": 0.21, "ceramic": 0.07}, "contact_angle_degrees": 125, "metal_surface_energy_J_per_m2": 1.78, "ceramic_surface_energy_mean_of_both_faces_J_per_m2": 3.31, "first_layer_above_highest_ceramic_atom_angstrom": 2.46, "first_layer_to_nearest_ceramic_atom": {"N–B": {"least_angstrom": 2.63, "mean_angstrom": 2.96, "film_atoms": 6, "film_atoms_near_the_least": 3, "near_means_within_angstrom": 0.35}, "N–N": {"least_angstrom": 2.67, "mean_angstrom": 2.85, "film_atoms": 6, "film_atoms_near_the_least": 5, "near_means_within_angstrom": 0.35}, "Ti–B": {"least_angstrom": 2.88, "mean_angstrom": 3.05, "film_atoms": 6, "film_atoms_near_the_least": 5, "near_means_within_angstrom": 0.35}, "Ti–N": {"least_angstrom": 2.4, "mean_angstrom": 2.8, "film_atoms": 6, "film_atoms_near_the_least": 3, "near_means_within_angstrom": 0.35}}, "in_the_top_angstrom_of_a_cell_of_the_bare_face": "1 N and 1 B", "area_angstrom2": 55.2, "film_principal_strains": [0.0455, -0.0143], "angle_as_laid_between_film_shortest_in_plane_bond_and_face_shortest_repeat_degrees": 35.3, "k_mesh": [6, 2, 1], "electron_barrier_with_HSE06_edges_eV": 1.75, "ceramic_HSE06_gap_on_its_mesh_eV": 5.8, "barrier_range_over_the_middle_atoms_eV": 0.46, "barrier_definition": "The bulk's HSE06 conduction edge, lined up on the electrostatic potential at the slab's middle atoms, less the slab's r²SCAN+rVV10 Fermi level. The range is the span of those atoms' line-ups. That span is between single sites of a thin, relaxed slab, and isn't the mean's error. In 173 test designs the innermost atoms alone moved the mean by at most about 0.25 eV.", "bulk_HSE06_and_r2SCAN_edges_seconds_on_16_CPUs": 7, "structure_relaxed_by_PET_MAD": {"cell_angstrom": [[2.55, 3.607, 0.0], [-10.201, 7.213, 0.0], [0.0, 0.0, 27.719]], "elements": ["B", "B", "B", "B", "B", "B", "N", "N", "N", "N", "N", "N", "B", "B", "B", "B", "B", "B", "N", "N", "N", "N", "N", "N", "B", "B", "B", "B", "B", "B", "N", "N", "N", "N", "N", "N", "B", "B", "B", "B", "B", "B", "N", "N", "N", "N", "N", "N", "B", "B", "B", "B", "B", "B", "N", "N", "N", "N", "N", "N", "B", "B", "B", "B", "B", "B", "N", "N", "N", "N", "N", "N", "B", "B", "B", "B", "B", "B", "N", "N", "N", "N", "N", "N", "Ti", "Ti", "Ti", "Ti", "Ti", "Ti", "N", "N", "N", "N", "N", "N", "Ti", "Ti", "Ti", "Ti", "Ti", "Ti", "N", "N", "N", "N", "N", "N", "Ti", "Ti", "Ti", "Ti", "Ti", "Ti", "N", "N", "N", "N", "N", "N", "Ti", "Ti", "Ti", "Ti", "Ti", "Ti", "N", "N", "N", "N", "N", "N"], "positions_angstrom": [[-6.375, 8.829, 5.712], [-3.825, 5.222, 5.712], [-6.375, 5.222, 5.712], [-1.275, 5.222, 5.712], [-8.925, 8.829, 5.712], [-1.275, 1.615, 5.712], [-7.65, 8.166, 5.5], [-5.1, 4.559, 5.5], [-5.1, 8.166, 5.5], [-2.55, 4.559, 5.5], [0.0, 0.953, 5.5], [0.0, 4.559, 5.5], [-7.651, 7.201, 6.72], [-2.55, 7.201, 6.72], [-5.1, 7.201, 6.72], [-2.55, 3.594, 6.72], [-7.651, 10.807, 6.72], [0.0, 3.594, 6.72], [-8.926, 6.325, 6.745], [-3.825, 6.325, 6.745], [-6.375, 6.325, 6.745], [-3.825, 2.718, 6.745], [1.275, 2.718, 6.745], [-1.275, 2.718, 6.745], [-6.376, 9.006, 8.065], [-3.825, 5.4, 8.065], [-6.376, 5.4, 8.065], [-1.275, 5.4, 8.065], [-8.926, 9.006, 8.065], [-1.275, 1.793, 8.065], [-7.651, 8.108, 8.053], [-5.1, 4.502, 8.053], [-5.1, 8.108, 8.053], [-2.55, 4.502, 8.053], [0.0, 0.895, 8.053], [0.0, 4.502, 8.053], [-7.651, 7.213, 9.327], [-5.101, 3.607, 9.327], [-5.101, 7.213, 9.327], [-2.55, 3.607, 9.327], [0.0, 0.0, 9.327], [0.0, 3.607, 9.327], [-8.926, 6.312, 9.327], [-3.826, 6.312, 9.327], [-6.376, 6.312, 9.327], [-3.826, 2.705, 9.327], [1.275, 2.705, 9.327], [-1.275, 2.705, 9.327], [-6.372, 9.023, 10.575], [-3.828, 5.403, 10.567], [-6.375, 5.411, 10.568], [-1.28, 5.399, 10.575], [-8.923, 9.019, 10.585], [-1.277, 1.797, 10.585], [-7.648, 8.13, 10.621], [-5.102, 4.507, 10.595], [-5.1, 8.125, 10.603], [-2.553, 4.5, 10.605], [0.001, 0.91, 10.632], [-0.002, 4.504, 10.623], [-7.639, 7.236, 11.913], [-2.555, 7.21, 11.879], [-5.094, 7.225, 11.888], [-2.562, 3.599, 11.894], [-7.646, 10.838, 11.926], [-0.008, 3.611, 11.92], [-8.917, 6.368, 11.924], [-3.828, 6.334, 11.892], [-6.369, 6.356, 11.903], [-3.834, 2.713, 11.906], [1.278, 2.747, 11.941], [-1.282, 2.721, 11.933], [-6.351, 8.867, 12.915], [-3.838, 5.223, 12.888], [-6.363, 5.239, 12.888], [-1.301, 5.227, 12.929], [-8.912, 8.874, 12.961], [-1.288, 1.644, 12.973], [-7.626, 8.222, 13.204], [-5.104, 4.561, 13.113], [-5.082, 8.198, 13.135], [-2.575, 4.55, 13.157], [0.007, 1.0, 13.262], [-0.022, 4.57, 13.23], [-3.746, 6.404, 16.048], [-0.751, 7.035, 15.983], [-7.19, 8.702, 15.958], [-4.19, 9.355, 16.045], [-10.528, 11.22, 15.892], [-7.59, 11.745, 15.873], [-2.027, 5.23, 15.9], [-9.262, 13.019, 15.829], [-5.471, 7.544, 15.944], [-2.47, 8.205, 15.948], [-8.857, 9.957, 15.814], [-5.894, 10.531, 15.884], [-2.462, 8.182, 18.042], [-2.013, 5.182, 18.009], [-5.921, 10.571, 18.002], [-5.481, 7.569, 18.038], [-9.252, 12.989, 17.971], [-8.868, 9.976, 17.967], [-3.742, 6.381, 18.013], [-0.75, 6.991, 17.983], [-7.178, 8.761, 17.978], [-4.192, 9.37, 18.013], [-10.535, 11.192, 17.951], [-7.586, 11.776, 17.947], [-3.751, 6.374, 20.107], [-0.775, 6.976, 20.107], [-7.151, 8.779, 20.107], [-4.176, 9.38, 20.107], [-10.551, 11.183, 20.107], [-7.576, 11.784, 20.107], [-2.05, 5.172, 20.107], [-9.276, 12.986, 20.107], [-5.451, 7.577, 20.107], [-2.475, 8.178, 20.107], [-8.851, 9.981, 20.107], [-5.876, 10.582, 20.107], [-2.475, 8.178, 22.219], [-2.05, 5.172, 22.219], [-5.876, 10.582, 22.219], [-5.451, 7.576, 22.219], [-9.276, 12.986, 22.219], [-8.851, 9.981, 22.219], [-3.751, 6.374, 22.219], [-0.775, 6.976, 22.219], [-7.151, 8.779, 22.219], [-4.176, 9.38, 22.219], [-10.551, 11.183, 22.219], [-7.576, 11.784, 22.219]]}, "structure_relaxed_by_DFT": {"cell_angstrom": [[2.55, 3.607, 0.0], [-10.201, 7.213, 0.0], [0.0, 0.0, 27.719]], "elements": ["B", "B", "B", "B", "B", "B", "N", "N", "N", "N", "N", "N", "B", "B", "B", "B", "B", "B", "N", "N", "N", "N", "N", "N", "B", "B", "B", "B", "B", "B", "N", "N", "N", "N", "N", "N", "B", "B", "B", "B", "B", "B", "N", "N", "N", "N", "N", "N", "B", "B", "B", "B", "B", "B", "N", "N", "N", "N", "N", "N", "B", "B", "B", "B", "B", "B", "N", "N", "N", "N", "N", "N", "B", "B", "B", "B", "B", "B", "N", "N", "N", "N", "N", "N", "Ti", "Ti", "Ti", "Ti", "Ti", "Ti", "N", "N", "N", "N", "N", "N", "Ti", "Ti", "Ti", "Ti", "Ti", "Ti", "N", "N", "N", "N", "N", "N", "Ti", "Ti", "Ti", "Ti", "Ti", "Ti", "N", "N", "N", "N", "N", "N", "Ti", "Ti", "Ti", "Ti", "Ti", "Ti", "N", "N", "N", "N", "N", "N"], "positions_angstrom": [[-6.375, 8.829, 5.712], [-3.825, 5.222, 5.712], [-6.375, 5.222, 5.712], [-1.275, 5.222, 5.712], [-8.925, 8.829, 5.712], [-1.275, 1.615, 5.712], [-7.65, 8.166, 5.5], [-5.1, 4.559, 5.5], [-5.1, 8.166, 5.5], [-2.55, 4.559, 5.5], [0.0, 0.953, 5.5], [0.0, 4.559, 5.5], [-7.651, 7.201, 6.72], [-2.55, 7.201, 6.72], [-5.1, 7.201, 6.72], [-2.55, 3.594, 6.72], [-7.651, 10.807, 6.72], [0.0, 3.594, 6.72], [-8.926, 6.325, 6.745], [-3.825, 6.325, 6.745], [-6.375, 6.325, 6.745], [-3.825, 2.718, 6.745], [1.275, 2.718, 6.745], [-1.275, 2.718, 6.745], [-6.376, 9.006, 8.065], [-3.825, 5.4, 8.065], [-6.376, 5.4, 8.065], [-1.275, 5.4, 8.065], [-8.926, 9.006, 8.065], [-1.275, 1.793, 8.065], [-7.651, 8.108, 8.053], [-5.1, 4.502, 8.053], [-5.1, 8.108, 8.053], [-2.55, 4.502, 8.053], [0.0, 0.895, 8.053], [0.0, 4.502, 8.053], [-7.651, 7.213, 9.327], [-5.101, 3.607, 9.327], [-5.101, 7.213, 9.327], [-2.55, 3.607, 9.327], [0.0, 0.0, 9.327], [0.0, 3.607, 9.327], [-8.926, 6.312, 9.327], [-3.826, 6.312, 9.327], [-6.376, 6.312, 9.327], [-3.826, 2.705, 9.327], [1.275, 2.705, 9.327], [-1.275, 2.705, 9.327], [-6.367, 9.017, 10.592], [-3.83, 5.392, 10.587], [-6.373, 5.401, 10.584], [-1.282, 5.388, 10.594], [-8.921, 9.014, 10.603], [-1.278, 1.789, 10.605], [-7.645, 8.124, 10.613], [-5.102, 4.496, 10.584], [-5.097, 8.116, 10.592], [-2.555, 4.488, 10.596], [0.003, 0.903, 10.621], [-0.002, 4.494, 10.614], [-7.631, 7.225, 11.937], [-2.557, 7.183, 11.902], [-5.09, 7.205, 11.913], [-2.566, 3.573, 11.916], [-7.641, 10.826, 11.946], [-0.009, 3.589, 11.939], [-8.913, 6.358, 11.91], [-3.828, 6.307, 11.885], [-6.367, 6.341, 11.892], [-3.836, 2.681, 11.899], [1.28, 2.729, 11.925], [-1.283, 2.693, 11.922], [-6.34, 8.872, 12.938], [-3.842, 5.208, 12.935], [-6.36, 5.228, 12.904], [-1.31, 5.207, 12.974], [-8.904, 8.88, 12.998], [-1.291, 1.637, 13.019], [-7.619, 8.213, 13.179], [-5.108, 4.53, 13.083], [-5.083, 8.186, 13.101], [-2.577, 4.503, 13.137], [0.012, 0.972, 13.217], [-0.021, 4.526, 13.2], [-3.753, 6.432, 15.805], [-0.754, 7.095, 15.702], [-7.204, 8.669, 15.681], [-4.21, 9.334, 15.809], [-10.531, 11.248, 15.615], [-7.59, 11.728, 15.616], [-2.036, 5.263, 15.678], [-9.266, 13.046, 15.56], [-5.479, 7.534, 15.741], [-2.486, 8.212, 15.755], [-8.863, 9.96, 15.558], [-5.902, 10.511, 15.652], [-2.454, 8.194, 17.796], [-2.003, 5.196, 17.742], [-5.938, 10.57, 17.742], [-5.498, 7.569, 17.797], [-9.251, 13.002, 17.69], [-8.874, 9.977, 17.693], [-3.745, 6.39, 17.767], [-0.749, 7.002, 17.727], [-7.19, 8.762, 17.729], [-4.203, 9.37, 17.769], [-10.538, 11.199, 17.698], [-7.596, 11.78, 17.703], [-3.756, 6.378, 19.858], [-0.781, 6.979, 19.858], [-7.157, 8.783, 19.858], [-4.181, 9.384, 19.858], [-10.557, 11.187, 19.858], [-7.582, 11.788, 19.858], [-2.056, 5.176, 19.858], [-9.282, 12.99, 19.858], [-5.457, 7.58, 19.858], [-2.481, 8.182, 19.858], [-8.857, 9.985, 19.858], [-5.882, 10.586, 19.858], [-2.481, 8.182, 21.97], [-2.056, 5.176, 21.97], [-5.882, 10.586, 21.97], [-5.457, 7.58, 21.97], [-9.282, 12.99, 21.97], [-8.857, 9.985, 21.97], [-3.756, 6.378, 21.97], [-0.781, 6.979, 21.97], [-7.157, 8.783, 21.97], [-4.181, 9.384, 21.97], [-10.557, 11.187, 21.97], [-7.582, 11.788, 21.97]]}, "run_times": ["search of a film's placings with PET-MAD (132 atoms): 56 s on 16 vCPUs (Intel Xeon).", "r²SCAN+rVV10 relaxation of a slab, 5 runs (48 to 132 atoms): 29 to 205 s each on 16 vCPUs (AMD EPYC, Intel Xeon).", "r²SCAN+rVV10 levels of a slab (132 atoms): 67 s on 16 vCPUs (Intel Xeon)."]}